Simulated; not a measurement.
{"material": "amorphous Lu₀.₉Si₀.₁O₁.₅₅ on Ge", "family": "amorphous insulators on silicon, germanium and other cubic channels", "design": {"channel": "Ge", "host": "Lu", "guest": "Si", "share": 0.1, "nitrogen": 0}, "what": "one periodic stack of amorphous Lu₀.₉Si₀.₁O₁.₅₅ and Ge(001), with two interfaces", "formula": "Lu44Ge88O92Si5", "method": "A stack is periodic, with two abrupt interfaces on Ge(001), and has no native oxide, interlayer, hydrogen or fixed charge. The insulator has just enough extra anions to take the electrons of the faces' cut bonds. The insulator was melted and quenched between the faces by the learned potential PET-MAD, with every mass set to 25 u, under restraints that keep the channel whole, its back bonds free of anions, the anions apart and the film unpolarised. Then r²SCAN relaxed it for up to about eight steps at one k-point, with the channel's inner planes held, and lined up the two sides by the potentials at their atoms. The insulator's edges are medians over 6 cells of the glass alone, which PET-MAD quenched and r²SCAN relaxed. They are from PBE0 with 1/ε∞ of exact exchange, in one snapshot of PET-MAD's zero-point and 300 K vibrations. The channel's edges are HSE06's at r²SCAN's lattice, with the valence edge raised as spin–orbit coupling raises r²SCAN's. The code is our DFT code, but for the channel's lattice and spin–orbit shift and the glass's ε∞, which are VASP's.", "check_against_measurements": {"summary": "This method failed its check, against internal photoemission from one group on 12 channels and photoemission from seven groups on silicon. Between channels, a change in the insulator's conduction edge over the channel's valence edge was 0.68 eV off (root mean square), where 0.5 was allowed and predicting no change gives 0.70. A change of insulator was 0.69 eV off for electrons, against 0.64, and 0.87 for holes, against 0.92. Without silica, both were about twice as far off as predicting no change. Against internal photoemission, the conduction edges of insulators other than silica lay 0.5 eV too low on silicon, on average, and 0.5 eV too high on germanium. Barriers for holes were 0.7 eV too high on average, and Al₂O₃'s and HfO₂'s on silicon 0.9 to 2.3 eV too high. Nine of the alloy channels weren't compared, SiGe among them. The channel's gap, which the barrier for electrons subtracts, is unchecked, as are the density, the permittivity and the bonds.", "properties": {}}, "caveats": ["The potential feels no long-range field, and it sets where the ions near the interface end up, and so the interface's dipole. Melting eight pairs again in r²SCAN moved their mean barriers by up to 0.7 eV, and the standard errors leave that out.", "A stack has a gap if r²SCAN gives it over 0.3 eV at its one k-point. The others are averaged in, and the mean is unsound if they are the majority.", "By our own rule, a cell is partly crystallised if its cations' strongest Bragg peak is over half a perfect crystal's. Glassy ones have 0.15 to 0.4 of it, and some lie between.", "The hybrid's gaps of these glasses can miss those of real films by about 2 eV either way. Silica's is 9.9 eV against a measured 8.9 (Afanas'ev and Stesmans, 2000)."], "this_stack": {"electron_barrier_ev": 2.058, "hole_barrier_ev": 3.203, "r2scan_gap_at_one_k_point_ev": 0.908}, "mean_of_all_stacks": {"electron_barrier_ev": 2.788, "hole_barrier_ev": 2.473, "percent_with_a_gap": 80.0}, "partly_crystallised": false, "strongest_bragg_peak_of_the_cations": 0.308, "mean_atom_of_the_channel_faces": {"bonds_to_insulator_anions": 2.125, "bonds_to_insulator_cations": 0.0, "bonds_along_the_face": 0.0, "share_with_under_four_bonds": 0.0}, "largest_force_left_ev_angstrom": 0.885, "quench_ps": 13.8, "structure_from_learned_potential": {"lattice_angstrom": [[11.361, 0.0, 0.0], [0.0, 11.361, 0.0], [0.0, 0.0, 31.32]], "sites_fractional": [["Ge", 0.01, 0.0211, 0.4461], ["Ge", 0.2418, 0.2306, 0.4434], ["Ge", 0.0151, 0.475, 0.4757], ["Ge", 0.2009, 0.722, 0.4541], ["Ge", 0.5196, 0.0089, 0.4571], ["Ge", 0.7281, 0.2244, 0.4561], ["Ge", 0.5103, 0.5201, 0.4575], ["Ge", 0.7279, 0.7237, 0.4511], ["Ge", 0.1134, 0.3783, 0.4104], ["Ge", 0.3832, 0.1115, 0.4064], ["Ge", 0.1101, 0.8655, 0.405], ["Ge", 0.3672, 0.6276, 0.4126], ["Ge", 0.6214, 0.3762, 0.4126], ["Ge", 0.8638, 0.1286, 0.4052], ["Ge", 0.6223, 0.8711, 0.4085], ["Ge", 0.8859, 0.6055, 0.414], ["Ge", 0.9958, 0.2518, 0.3629], ["Ge", 0.2476, 0.9912, 0.3632], ["Ge", 0.9853, 0.7399, 0.3622], ["Ge", 0.2466, 0.5009, 0.3654], ["Ge", 0.5016, 0.2505, 0.3643], ["Ge", 0.7462, 0.9949, 0.3624], ["Ge", 0.4932, 0.7488, 0.3642], ["Ge", 0.751, 0.498, 0.3656], ["Ge", 0.125, 0.125, 0.3174], ["Ge", 0.375, 0.375, 0.3174], ["Ge", 0.125, 0.625, 0.3174], ["Ge", 0.375, 0.875, 0.3174], ["Ge", 0.625, 0.125, 0.3174], ["Ge", 0.875, 0.375, 0.3174], ["Ge", 0.625, 0.625, 0.3174], ["Ge", 0.875, 0.875, 0.3174], ["Ge", 0.0, 0.0, 0.2721], ["Ge", 0.25, 0.25, 0.2721], ["Ge", 0.0, 0.5, 0.2721], ["Ge", 0.25, 0.75, 0.2721], ["Ge", 0.5, 0.0, 0.2721], ["Ge", 0.75, 0.25, 0.2721], ["Ge", 0.5, 0.5, 0.2721], ["Ge", 0.75, 0.75, 0.2721], ["Ge", 0.125, 0.375, 0.2267], ["Ge", 0.375, 0.125, 0.2267], ["Ge", 0.125, 0.875, 0.2267], ["Ge", 0.375, 0.625, 0.2267], ["Ge", 0.625, 0.375, 0.2267], ["Ge", 0.875, 0.125, 0.2267], ["Ge", 0.625, 0.875, 0.2267], ["Ge", 0.875, 0.625, 0.2267], ["Ge", 0.0, 0.25, 0.1814], ["Ge", 0.25, 0.0, 0.1814], ["Ge", 0.0, 0.75, 0.1814], ["Ge", 0.25, 0.5, 0.1814], ["Ge", 0.5, 0.25, 0.1814], ["Ge", 0.75, 0.0, 0.1814], ["Ge", 0.5, 0.75, 0.1814], ["Ge", 0.75, 0.5, 0.1814], ["Ge", 0.125, 0.125, 0.136], ["Ge", 0.375, 0.375, 0.136], ["Ge", 0.125, 0.625, 0.136], ["Ge", 0.375, 0.875, 0.136], ["Ge", 0.625, 0.125, 0.136], ["Ge", 0.875, 0.375, 0.136], ["Ge", 0.625, 0.625, 0.136], ["Ge", 0.875, 0.875, 0.136], ["Ge", 0.9937, 0.0075, 0.0882], ["Ge", 0.2395, 0.2529, 0.0888], ["Ge", 0.0018, 0.5029, 0.0878], ["Ge", 0.2433, 0.7532, 0.0883], ["Ge", 0.5008, 0.9998, 0.092], ["Ge", 0.7455, 0.255, 0.0914], ["Ge", 0.4955, 0.5081, 0.0908], ["Ge", 0.7494, 0.7507, 0.0889], ["Ge", 0.1251, 0.3828, 0.0381], ["Ge", 0.371, 0.1213, 0.0485], ["Ge", 0.1175, 0.8848, 0.0415], ["Ge", 0.367, 0.6219, 0.0433], ["Ge", 0.6248, 0.386, 0.0471], ["Ge", 0.8593, 0.1304, 0.0438], ["Ge", 0.6137, 0.8685, 0.0453], ["Ge", 0.8827, 0.6371, 0.042], ["Ge", 0.9601, 0.278, 0.9983], ["Ge", 0.2758, 0.9788, 0.999], ["Ge", 0.9971, 0.7669, 0.99], ["Ge", 0.3124, 0.4384, 0.9986], ["Ge", 0.499, 0.2522, 0.006], ["Ge", 0.7103, 0.019, 0.0002], ["Ge", 0.4796, 0.7646, 0.9905], ["Ge", 0.7629, 0.4995, 0.9998], ["O", 0.6666, 0.0269, 0.8582], ["O", 0.2589, 0.0697, 0.9558], ["O", 0.6983, 0.7904, 0.8733], ["O", 0.2726, 0.7967, 0.8045], ["Lu", 0.3702, 0.3606, 0.5492], ["O", 0.9641, 0.1213, 0.6791], ["O", 0.7193, 0.5591, 0.9504], ["Lu", 0.6015, 0.8324, 0.5428], ["O", 0.7413, 0.0191, 0.9456], ["O", 0.8801, 0.5014, 0.5042], ["O", 0.6333, 0.1065, 0.4777], ["O", 0.3924, 0.7099, 0.8707], ["Lu", 0.826, 0.0809, 0.5435], ["O", 0.442, 0.1252, 0.7451], ["O", 0.1781, 0.1965, 0.6653], ["Lu", 0.8183, 0.6401, 0.5461], ["Lu", 0.5836, 0.9525, 0.7016], ["O", 0.5157, 0.4995, 0.636], ["Si", 0.323, 0.827, 0.8527], ["O", 0.7519, 0.853, 0.7812], ["Si", 0.8032, 0.981, 0.7629], ["Lu", 0.273, 0.6685, 0.9316], ["Lu", 0.8187, 0.9334, 0.892], ["O", 0.9586, 0.4791, 0.7108], ["O", 0.489, 0.8709, 0.7559], ["Lu", 0.3892, 0.2441, 0.81], ["Lu", 0.5884, 0.1257, 0.9165], ["O", 0.7002, 0.7397, 0.5916], ["Lu", 0.103, 0.2652, 0.7288], ["Lu", 0.171, 0.3771, 0.6315], ["O", 0.768, 0.2102, 0.5922], ["Lu", 0.332, 0.9815, 0.7769], ["Lu", 0.5904, 0.4679, 0.8142], ["O", 0.4515, 0.4693, 0.5044], ["O", 0.1263, 0.0847, 0.7534], ["O", 0.7796, 0.3409, 0.7265], ["O", 0.995, 0.1969, 0.952], ["O", 0.2909, 0.4706, 0.9418], ["O", 0.0439, 0.754, 0.7151], ["Lu", 0.5996, 0.1246, 0.6109], ["Lu", 0.5848, 0.8546, 0.8201], ["Lu", 0.3379, 0.1207, 0.6872], ["O", 0.8971, 0.7226, 0.6486], ["Lu", 0.6355, 0.649, 0.6493], ["Lu", 0.0906, 0.7461, 0.6421], ["Lu", 0.7891, 0.8885, 0.6262], ["O", 0.8853, 0.5764, 0.87], ["O", 0.4512, 0.6375, 0.9552], ["O", 0.4192, 0.9331, 0.8433], ["O", 0.9226, 0.9624, 0.5862], ["Lu", 0.0674, 0.9584, 0.7103], ["O", 0.386, 0.4296, 0.8333], ["Lu", 0.7501, 0.1892, 0.8354], ["Lu", 0.3571, 0.429, 0.7238], ["O", 0.4491, 0.7714, 0.5739], ["Lu", 0.8498, 0.7421, 0.7164], ["O", 0.7577, 0.5595, 0.6919], ["O", 0.2775, 0.9355, 0.713], ["O", 0.7177, 0.0485, 0.6564], ["O", 0.6125, 0.6568, 0.8137], ["O", 0.274, 0.2956, 0.7566], ["O", 0.8737, 0.0632, 0.7954], ["O", 0.963, 0.3379, 0.629], ["O", 0.3082, 0.5958, 0.7518], ["Lu", 0.9584, 0.4378, 0.824], ["Lu", 0.0636, 0.1, 0.6213], ["O", 0.1009, 0.9305, 0.6448], ["O", 0.5044, 0.2892, 0.9517], ["O", 0.5875, 0.1176, 0.9904], ["O", 0.1781, 0.4293, 0.6966], ["O", 0.4741, 0.04, 0.6529], ["Lu", 0.4273, 0.3877, 0.9024], ["O", 0.6734, 0.9828, 0.5715], ["Lu", 0.5965, 0.6681, 0.9117], ["O", 0.0999, 0.5397, 0.795], ["O", 0.2885, 0.4998, 0.585], ["O", 0.0134, 0.2825, 0.7903], ["Lu", 0.8842, 0.3467, 0.5593], ["O", 0.181, 0.0121, 0.558], ["Lu", 0.1375, 0.5908, 0.5546], ["O", 0.613, 0.6318, 0.4753], ["O", 0.7999, 0.4993, 0.5903], ["O", 0.9305, 0.8187, 0.8518], ["Lu", 0.0441, 0.8812, 0.5442], ["Lu", 0.8186, 0.2214, 0.661], ["Lu", 0.2762, 0.0728, 0.8894], ["O", 0.1224, 0.1808, 0.8806], ["O", 0.1212, 0.6007, 0.4809], ["O", 0.1259, 0.1254, 0.4624], ["O", 0.9138, 0.1118, 0.8753], ["O", 0.0726, 0.4036, 0.5251], ["O", 0.2424, 0.6738, 0.6724], ["Lu", 0.3582, 0.758, 0.72], ["Lu", 0.8005, 0.6965, 0.8259], ["O", 0.9845, 0.7077, 0.5557], ["Lu", 0.0092, 0.7019, 0.8947], ["O", 0.2115, 0.751, 0.5854], ["O", 0.6177, 0.2809, 0.6626], ["O", 0.2589, 0.1038, 0.8206], ["O", 0.5847, 0.2503, 0.8065], ["Lu", 0.7725, 0.4215, 0.9012], ["O", 0.9211, 0.8203, 0.9442], ["O", 0.8559, 0.3847, 0.9752], ["O", 0.5009, 0.2924, 0.5923], ["O", 0.7687, 0.3932, 0.8292], ["O", 0.9528, 0.9827, 0.497], ["O", 0.6973, 0.8099, 0.6822], ["O", 0.4763, 0.7268, 0.6695], ["O", 0.2968, 0.2599, 0.4952], ["O", 0.9837, 0.1795, 0.5611], ["O", 0.3919, 0.32, 0.6668], ["O", 0.0769, 0.5523, 0.6178], ["Lu", 0.2686, 0.5869, 0.8216], ["O", 0.5852, 0.819, 0.9543], ["O", 0.2063, 0.8081, 0.5015], ["O", 0.8312, 0.5675, 0.7697], ["O", 0.6915, 0.0594, 0.7453], ["O", 0.2303, 0.8776, 0.887], ["O", 0.8838, 0.9284, 0.7244], ["O", 0.5286, 0.4141, 0.7491], ["O", 0.2316, 0.2603, 0.5824], ["Lu", 0.0558, 0.1191, 0.8159], ["Si", 0.9939, 0.2107, 0.9007], ["Lu", 0.146, 0.1865, 0.5312], ["O", 0.8095, 0.2459, 0.5032], ["O", 0.3414, 0.8425, 0.9777], ["Lu", 0.6051, 0.247, 0.7393], ["Lu", 0.3176, 0.8818, 0.5476], ["Lu", 0.3618, 0.654, 0.6188], ["O", 0.4188, 0.2008, 0.88], ["Si", 0.5104, 0.3561, 0.6396], ["O", 0.7561, 0.785, 0.503], ["O", 0.9524, 0.3408, 0.8851], ["O", 0.467, 0.9382, 0.5047], ["O", 0.17, 0.6223, 0.8772], ["Lu", 0.121, 0.5837, 0.7303], ["O", 0.5845, 0.4833, 0.8847], ["Lu", 0.9107, 0.5204, 0.6429], ["O", 0.1002, 0.6823, 0.9601], ["O", 0.7048, 0.2493, 0.8974], ["Si", 0.8231, 0.477, 0.7289]]}, "structure_after_r2scan": {"lattice_angstrom": [[11.361, 0.0, 0.0], [0.0, 11.361, 0.0], [0.0, 0.0, 31.32]], "sites_fractional": [["Ge", 0.0233, 0.0164, 0.4455], ["Ge", 0.2563, 0.2239, 0.4426], ["Ge", 0.0392, 0.4636, 0.4761], ["Ge", 0.2147, 0.7162, 0.4531], ["Ge", 0.5335, 0.0026, 0.4572], ["Ge", 0.7408, 0.219, 0.457], ["Ge", 0.5205, 0.5159, 0.4573], ["Ge", 0.7421, 0.7139, 0.449], ["Ge", 0.1261, 0.3699, 0.4104], ["Ge", 0.3941, 0.1044, 0.4059], ["Ge", 0.1174, 0.8588, 0.4051], ["Ge", 0.3772, 0.6229, 0.4121], ["Ge", 0.6314, 0.3718, 0.4134], ["Ge", 0.8737, 0.1237, 0.4059], ["Ge", 0.6338, 0.8658, 0.4086], ["Ge", 0.8984, 0.5964, 0.4126], ["Ge", 0.9986, 0.2517, 0.3627], ["Ge", 0.25, 0.9908, 0.363], ["Ge", 0.9859, 0.7398, 0.3616], ["Ge", 0.2497, 0.5017, 0.3648], ["Ge", 0.5055, 0.2511, 0.364], ["Ge", 0.7497, 0.9964, 0.3619], ["Ge", 0.497, 0.7499, 0.3637], ["Ge", 0.7535, 0.4991, 0.3646], ["Ge", 0.125, 0.125, 0.3174], ["Ge", 0.375, 0.375, 0.3174], ["Ge", 0.125, 0.625, 0.3174], ["Ge", 0.375, 0.875, 0.3174], ["Ge", 0.625, 0.125, 0.3174], ["Ge", 0.875, 0.375, 0.3174], ["Ge", 0.625, 0.625, 0.3174], ["Ge", 0.875, 0.875, 0.3174], ["Ge", 0.0, 0.0, 0.2721], ["Ge", 0.25, 0.25, 0.2721], ["Ge", 0.0, 0.5, 0.2721], ["Ge", 0.25, 0.75, 0.2721], ["Ge", 0.5, 0.0, 0.2721], ["Ge", 0.75, 0.25, 0.2721], ["Ge", 0.5, 0.5, 0.2721], ["Ge", 0.75, 0.75, 0.2721], ["Ge", 0.125, 0.375, 0.2267], ["Ge", 0.375, 0.125, 0.2267], ["Ge", 0.125, 0.875, 0.2267], ["Ge", 0.375, 0.625, 0.2267], ["Ge", 0.625, 0.375, 0.2267], ["Ge", 0.875, 0.125, 0.2267], ["Ge", 0.625, 0.875, 0.2267], ["Ge", 0.875, 0.625, 0.2267], ["Ge", 0.0, 0.25, 0.1814], ["Ge", 0.25, 0.0, 0.1814], ["Ge", 0.0, 0.75, 0.1814], ["Ge", 0.25, 0.5, 0.1814], ["Ge", 0.5, 0.25, 0.1814], ["Ge", 0.75, 0.0, 0.1814], ["Ge", 0.5, 0.75, 0.1814], ["Ge", 0.75, 0.5, 0.1814], ["Ge", 0.125, 0.125, 0.136], ["Ge", 0.375, 0.375, 0.136], ["Ge", 0.125, 0.625, 0.136], ["Ge", 0.375, 0.875, 0.136], ["Ge", 0.625, 0.125, 0.136], ["Ge", 0.875, 0.375, 0.136], ["Ge", 0.625, 0.625, 0.136], ["Ge", 0.875, 0.875, 0.136], ["Ge", 0.001, 0.0001, 0.0895], ["Ge", 0.2503, 0.2483, 0.0887], ["Ge", 0.0073, 0.496, 0.0887], ["Ge", 0.2543, 0.7436, 0.0898], ["Ge", 0.5069, 0.9921, 0.0923], ["Ge", 0.7518, 0.2521, 0.0923], ["Ge", 0.4968, 0.5019, 0.0896], ["Ge", 0.7545, 0.7466, 0.0882], ["Ge", 0.1318, 0.376, 0.038], ["Ge", 0.3826, 0.1157, 0.0494], ["Ge", 0.1319, 0.8767, 0.0454], ["Ge", 0.4003, 0.6466, 0.0419], ["Ge", 0.6345, 0.3812, 0.0471], ["Ge", 0.8752, 0.1316, 0.0463], ["Ge", 0.629, 0.8735, 0.0424], ["Ge", 0.8897, 0.6263, 0.0425], ["Ge", 0.9731, 0.2705, 0.9987], ["Ge", 0.2774, 0.9812, 0.002], ["Ge", 0.0316, 0.7404, 0.997], ["Ge", 0.2629, 0.517, 0.9969], ["Ge", 0.5219, 0.2329, 0.01], ["Ge", 0.7366, 0.0258, 0.0013], ["Ge", 0.5123, 0.8151, 0.9795], ["Ge", 0.7731, 0.4915, 0.9985], ["O", 0.7082, 0.9951, 0.8573], ["O", 0.2441, 0.0599, 0.9572], ["O", 0.7376, 0.7699, 0.877], ["O", 0.3053, 0.7886, 0.8056], ["Lu", 0.3956, 0.347, 0.5493], ["O", 0.9995, 0.1135, 0.6823], ["O", 0.7371, 0.5475, 0.9477], ["Lu", 0.6264, 0.8223, 0.5418], ["O", 0.7824, 0.9953, 0.9494], ["O", 0.9008, 0.4873, 0.5021], ["O", 0.642, 0.1049, 0.4775], ["O", 0.4335, 0.6972, 0.8686], ["Lu", 0.8524, 0.0711, 0.5439], ["O", 0.4827, 0.0988, 0.7398], ["O", 0.2116, 0.1788, 0.6646], ["Lu", 0.8444, 0.6284, 0.5441], ["Lu", 0.613, 0.9391, 0.7021], ["O", 0.5459, 0.4851, 0.6363], ["Si", 0.3682, 0.818, 0.8512], ["O", 0.7936, 0.8286, 0.7821], ["Si", 0.8399, 0.9603, 0.764], ["Lu", 0.313, 0.6983, 0.9302], ["Lu", 0.8633, 0.9079, 0.8956], ["O", 0.982, 0.4788, 0.711], ["O", 0.5244, 0.8494, 0.7566], ["Lu", 0.4154, 0.2316, 0.814], ["Lu", 0.6141, 0.0697, 0.9122], ["O", 0.7288, 0.7293, 0.5905], ["Lu", 0.1341, 0.2393, 0.7276], ["Lu", 0.197, 0.3645, 0.6316], ["O", 0.7974, 0.1992, 0.5937], ["Lu", 0.3646, 0.9699, 0.7759], ["Lu", 0.619, 0.4423, 0.8171], ["O", 0.4668, 0.4681, 0.5057], ["O", 0.1653, 0.0623, 0.7557], ["O", 0.8101, 0.3248, 0.7263], ["O", 0.0141, 0.1871, 0.9538], ["O", 0.3173, 0.4971, 0.9441], ["O", 0.0752, 0.7385, 0.716], ["Lu", 0.6301, 0.1118, 0.6111], ["Lu", 0.626, 0.8425, 0.8203], ["Lu", 0.372, 0.1008, 0.6843], ["O", 0.9269, 0.7101, 0.6488], ["Lu", 0.6653, 0.6369, 0.648], ["Lu", 0.1216, 0.7309, 0.6424], ["Lu", 0.8175, 0.8754, 0.6259], ["O", 0.9101, 0.545, 0.8708], ["O", 0.4955, 0.6746, 0.9542], ["O", 0.463, 0.9227, 0.8408], ["O", 0.9514, 0.9513, 0.5868], ["Lu", 0.1017, 0.9396, 0.7114], ["O", 0.3994, 0.4111, 0.8382], ["Lu", 0.7789, 0.165, 0.8371], ["Lu", 0.3842, 0.409, 0.7253], ["O", 0.4766, 0.7579, 0.5736], ["Lu", 0.881, 0.7263, 0.7161], ["O", 0.7788, 0.5455, 0.693], ["O", 0.3111, 0.9162, 0.7128], ["O", 0.7479, 0.0366, 0.6581], ["O", 0.6455, 0.6308, 0.8241], ["O", 0.3092, 0.2689, 0.7572], ["O", 0.9126, 0.0381, 0.7974], ["O", 0.9912, 0.3262, 0.6302], ["O", 0.3359, 0.5781, 0.7543], ["Lu", 0.9782, 0.4139, 0.8218], ["Lu", 0.0932, 0.085, 0.6212], ["O", 0.1308, 0.9167, 0.6458], ["O", 0.4532, 0.3086, 0.9699], ["O", 0.6164, 0.1242, 0.9835], ["O", 0.2032, 0.4082, 0.6987], ["O", 0.5049, 0.019, 0.6501], ["Lu", 0.4398, 0.3712, 0.9084], ["O", 0.7026, 0.971, 0.5716], ["Lu", 0.615, 0.6437, 0.9012], ["O", 0.1229, 0.5245, 0.7975], ["O", 0.3145, 0.4837, 0.586], ["O", 0.0441, 0.262, 0.7898], ["Lu", 0.9083, 0.3358, 0.5584], ["O", 0.2035, 0.998, 0.5588], ["Lu", 0.1646, 0.5769, 0.5539], ["O", 0.6219, 0.6303, 0.4736], ["O", 0.8265, 0.4892, 0.5895], ["O", 0.9684, 0.786, 0.857], ["Lu", 0.0665, 0.8692, 0.5421], ["Lu", 0.8507, 0.2088, 0.662], ["Lu", 0.3033, 0.0615, 0.8941], ["O", 0.1517, 0.1704, 0.8826], ["O", 0.1412, 0.5923, 0.4806], ["O", 0.1386, 0.1205, 0.4623], ["O", 0.9479, 0.0853, 0.878], ["O", 0.0956, 0.396, 0.526], ["O", 0.2722, 0.6549, 0.6733], ["Lu", 0.3907, 0.7397, 0.7204], ["Lu", 0.8359, 0.6745, 0.8279], ["O", 0.0109, 0.6947, 0.5545], ["Lu", 0.0337, 0.6613, 0.8987], ["O", 0.2403, 0.735, 0.5856], ["O", 0.645, 0.2663, 0.6641], ["O", 0.2932, 0.0869, 0.8244], ["O", 0.608, 0.2215, 0.8088], ["Lu", 0.793, 0.3921, 0.903], ["O", 0.9727, 0.7869, 0.9472], ["O", 0.8685, 0.3744, 0.9751], ["O", 0.5286, 0.2782, 0.5928], ["O", 0.7898, 0.3649, 0.8308], ["O", 0.9713, 0.9742, 0.497], ["O", 0.7274, 0.7962, 0.6825], ["O", 0.506, 0.7102, 0.6692], ["O", 0.3148, 0.2543, 0.4941], ["O", 0.0097, 0.17, 0.5611], ["O", 0.4209, 0.3068, 0.6674], ["O", 0.1036, 0.54, 0.6177], ["Lu", 0.2914, 0.5726, 0.8238], ["O", 0.5673, 0.8892, 0.9352], ["O", 0.228, 0.8005, 0.5009], ["O", 0.8519, 0.5401, 0.773], ["O", 0.7246, 0.0376, 0.7496], ["O", 0.2867, 0.8654, 0.8902], ["O", 0.9166, 0.9128, 0.7238], ["O", 0.5524, 0.3895, 0.754], ["O", 0.2565, 0.2468, 0.5823], ["Lu", 0.0907, 0.1026, 0.8172], ["Si", 0.0206, 0.1914, 0.9023], ["Lu", 0.1712, 0.1716, 0.5309], ["O", 0.8237, 0.2352, 0.5045], ["O", 0.3541, 0.8504, 0.9811], ["Lu", 0.6335, 0.2245, 0.7408], ["Lu", 0.3416, 0.8675, 0.5483], ["Lu", 0.3916, 0.6383, 0.6185], ["O", 0.4492, 0.1827, 0.888], ["Si", 0.5392, 0.3419, 0.6401], ["O", 0.7775, 0.7707, 0.5015], ["O", 0.9726, 0.3169, 0.8842], ["O", 0.4874, 0.9317, 0.506], ["O", 0.2044, 0.6283, 0.8801], ["Lu", 0.1489, 0.5669, 0.7313], ["O", 0.6016, 0.4529, 0.8877], ["Lu", 0.9374, 0.5084, 0.6421], ["O", 0.1502, 0.6441, 0.9735], ["O", 0.7262, 0.2172, 0.899], ["Si", 0.8472, 0.4628, 0.7288]]}, "definitions": "The barrier for holes is the channel's valence edge less the insulator's, and that for electrons is the insulator's conduction edge less the channel's. By our own rule, the glass's valence edge passes over one filled level for every 20 anions, which in oxides usually puts it 0.2 to 0.7 eV under the highest, and with nitrogen can put it further. Its conduction edge passes over up to as many empty levels that are spread over fewer than ten atoms.", "run_times": ["r²SCAN and HSE06 on the channel's crystal in our DFT code (8 atoms): 44 s on 16 vCPUs (Intel Xeon).", "melt, quench and vibrations of the glass with PET-MAD, 6 runs (102 atoms): 2,100 to 2,197 s each on 4 vCPUs (AMD EPYC).", "r²SCAN relaxation of the glass in our DFT code, 6 runs (102 atoms): 210 to 1,377 s each on 16 vCPUs (AMD EPYC, Intel Xeon).", "levels of the glass in our DFT code, once with HSE06 and twice with dielectric-dependent PBE0, 6 runs (102 atoms): 785 to 1,165 s each on 16 vCPUs (AMD EPYC, Intel Xeon).", "melt and quench of the insulator on the channel with PET-MAD, 10 runs (229 atoms): 571 to 1,456 s each on 16 vCPUs (AMD EPYC, Intel Xeon).", "r²SCAN relaxation of the stack in our DFT code, 10 runs (229 atoms): 419 to 1,132 s each on 16 vCPUs (Intel Xeon)."]}